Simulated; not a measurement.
{"formula": "Rb4AuCl3", "space_group": "Cmmm", "property": "effective masses", "method": {"name": "r²SCAN+rVV10 without spin–orbit coupling or phonons, as the bare bands' conductivity masses, averaged over each edge's carriers at 300 K", "program": "The DFT code and BoltzTraP2 26.3.1", "known_error": "We have no test on bands as narrow as its holes', whose masses depend strongly on the functional, and whose real carriers often hop as small polarons, while in our tests the electrons' masses of 12 semiconductors were 8% off HSE06's."}, "notes": ["A carrier's mass is the harmonic mean over directions.", "The distance to the next band is the least at one k-point, among the states within 0.1 eV of the edge.", "Spin–orbit coupling on its heavy atoms can change the masses markedly.", "Values are capped at 50 mₑ. A heavier mass is only rough, and the interpolation's noise can make it far too light.", "Coordinates of k are in the reciprocal axes of the conventional cell.", "The remaining notes are on the crystal's structure and ground state.", "In our tests on compounds of Rh, Ir, Pd, Pt or Au with oxygen or a halogen, the gap in r²SCAN+rVV10 was typically 30 to 50% narrower than HSE06's, which may itself be too wide.", "With spin–orbit coupling a gap in r²SCAN+rVV10 is usually too narrow, so it needn't be nearer the real one than the gap without."], "structure": {"cell": {"a": 9.409, "b": 13.249, "c": 4.661}, "sites": [["Rb", "4g", 0.2405, 0, 0], ["Rb", "4j", 0, 0.2457, 0.5], ["Au", "2c", 0.5, 0, 0.5], ["Cl", "2d", 0, 0, 0.5], ["Cl", "4e", 0.25, 0.25, 0]], "relaxed_in": "r²SCAN+rVV10", "starting_structure": "a calculated one from the Alexandria database"}, "values": {"electron_mass_mₑ": 0.87, "electron_masses_by_direction_mₑ": {"along c": 0.4, "along b": 1.9, "along a": 2.3}, "electron_density_of_states_mass_mₑ": 1.6, "effective_density_of_conduction_states_at_300_K_per_cm3": 4.9e+19, "conduction_bottom_at": "zone-boundary point k = (0, 0, 0.5)", "distance_to_the_next_conduction_band_eV": 0.54, "hole_mass_mₑ": 3.2, "hole_masses_by_direction_mₑ": {"along c": 1.1, "along b": 28, "along a": "over 50"}, "hole_density_of_states_mass_mₑ": 7.8, "effective_density_of_valence_states_at_300_K_per_cm3": 5.5e+20, "valence_top_at": "zone-boundary point k = (0.5, 0.5, 0.5)", "distance_to_the_next_valence_band_eV": 0.95}, "ground_state": {"method": "r²SCAN+rVV10", "program": "dft", "energy_above_hull_meV_per_atom": 39, "magnetic_order": "none"}, "notes_on_the_results": {"notes": ["The valence band comes within 0.02 eV of its top at the zone-boundary point k = (0, 0, 0.5) too.", "Holes, whose edge lies at the zone-boundary point k = (0.5, 0.5, 0.5): 1.13 mₑ along c, 27.6 along b and 130 along a, with a harmonic mean of 3.24. Their band comes within 0.02 eV of that edge at the zone-boundary point k = (0, 0, 0.5), where the gap counts as direct. Their density-of-states mass, with all bands and valleys, is 7.82 mₑ. At the edge's own wavevector, the next band lies 1.02 eV lower. Among the states within 0.1 eV of the edge, that vertical distance falls to about 0.95 eV."]}, "run_times": {"this_property": ["r²SCAN+rVV10 single point with band energies (8 atoms, 32 k-points, bands at 45 k-points): 16 s on 4 vCPUs (Intel Xeon).", "r²SCAN+rVV10 single point with band energies, 4 runs (8 atoms, 32 k-points): from 5 s (bands at 240 k-points) to 16 s (bands at 248 k-points) on 16 vCPUs, summing to 40 s.", "BoltzTraP2, band interpolation and Boltzmann transport (8 atoms, 3 bands, 505 irreducible k-points): 4 s on 4 vCPUs (Intel Xeon).", "Together these used 12 vCPU-minutes."]}}